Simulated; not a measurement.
{"formula": "KEuPdO3", "space_group": "C2/m", "property": "surface energy and band edges", "of": {"face": "(1 0 0)", "termination": "O, with EuO at 0.21 Å beneath it as cut"}, "method": {"name": "r²SCAN on a slab, with HSE06 for the band edges that are marked so", "program": "dft", "known_error": "Magnets with a gap are untested, and on ten faces of other crystals ionisation energies were on average 0.8 eV too low in r²SCAN and 0.4 eV off in HSE06, and up to 1.7 and 1.1 too low."}, "notes": ["The slab was started in the crystal's magnetic order, and no other was tried at the face.", "Its f electrons can settle in other orbitals than the crystal's, which isn't checked directly. In our tests that moved a metal's surface energy by about 0.1 J/m², and made an oxide's far too high.", "The moments are sizes, for each element's outermost atoms, however deep those lie. Each is within a sphere whose radius is about 0.4 of its atom's shortest bond, so a change in that bond at the face changes the value by that alone.", "The cut breaks 7.0 Eu–O (2.31 Å) and 7.0 K–O (2.64 Å) bonds per nm², for the two new faces together.", "The slab's atoms weren't shaken in DFT, so any distortion that orders the orbitals at the face may have been missed. In our tests with a U on six faces whose ions have a choice of orbitals, shaking lowered two surface energies, by 12 and 23%.", "The slab is bare and stoichiometric. A learned potential (PET-OMat) chose its cut and starting positions, from which r²SCAN relaxed it, with its middle held. A reconstruction may have been missed.", "The remaining notes are on the crystal's structure and ground state.", "r²SCAN puts Eu's filled 4f levels too high, which narrows the gap of a compound of divalent Eu or closes it, and its volume can be 5% too small. It also binds trivalent Eu too weakly, by about 0.6 eV for each Eu atom beyond its usual error, in our test against measurement.", "Beside the open 4f shell of trivalent Ce, Eu or Yb, the gap in r²SCAN usually opens at the 4f levels, and was 4 to 8 times too narrow in our tests on five oxides.", "r²SCAN can choose the wrong magnetic order, or give one to a crystal that really has none."], "caution": "The crystal's structure or ground state is in some doubt; see the notes after the results.", "values": {"surface_energy_J_per_m2": 0.65, "ionisation_energy_eV": 3.24, "electron_affinity_eV": 3.14, "ionisation_energy_hse06_eV": 3.98, "electron_affinity_hse06_eV": 1.94, "gap_at_face_eV": 0.1, "tensile_surface_stress_averaged_over_directions_N_per_m": 1.3, "outer_atoms_move_out_from_slab_middle_A": {"O": -0.05}, "moment_within_spheres_of_topmost_atoms_μB": {"Eu": 6.14}, "their_moment_within_spheres_in_the_crystal_μB": {"Eu": 6.05}}, "structure": {"cell": {"a": 13.132, "b": 3.923, "c": 7.329, "beta": 104.64}, "sites": [["K", "4i", 0.1433, 0, 0.0639], ["Eu", "4i", 0.1509, 0, 0.577], ["Pd", "4i", 0.494, 0, 0.7229], ["O", "4i", 0.0057, 0, 0.3073], ["O", "4i", 0.3323, 0, 0.6321], ["O", "4i", 0.3477, 0, 0.2223]], "relaxed_in": "r²SCAN", "starting_structure": "a measured one from the Crystallography Open Database", "slab": {"atoms": 36, "thickness_A": 19.1, "surface_cell": {"a": 3.92, "b": 7.33, "gamma": 90.0}}}, "ground_state": {"method": "r²SCAN", "program": "dft", "energy_above_hull_meV_per_atom": 0, "magnetic_order": "ferromagnetic", "kind_of_order_is_decided_in_this_method": false}, "notes_on_the_results": {"notes": ["The remaining notes are on the crystal's structure and ground state.", "Its Eu has a moment of about 6 μB, which marks it as trivalent, or nearly so. The real trivalent ion has no moment in its ground state, since its orbital moment, which is left out here, cancels its spin. r²SCAN also puts its one empty majority-spin 4f level at or just above the Fermi level, which closes any real gap or makes it far too narrow.", "The magnetic order is undecided, since the lowest states are too close to rank with confidence."]}, "run_times": {"this_property": ["The learned potential PET-OMat, first guess at the structure, which DFT may not use (12 atoms): 8 s on 4 vCPUs (AMD EPYC).", "The learned potential PET-OMat, screening and relaxations of candidate slabs, 3 runs (at most 96 atoms): from 37 s (1 face) to 6.8 min (13 faces) on 16 vCPUs, summing to 8.7 min.", "r²SCAN relaxation in a fixed cell, 9 runs (spin-polarised, cell with vacuum): from 32 s (24 atoms, 24 k-points, 5 steps) to 5.4 min (60 atoms, 40 k-points, 5 steps) on 16 vCPUs (AMD EPYC), summing to 15 min.", "r²SCAN single point, 13 runs (spin-polarised): from 20 s (24 atoms, 18 k-points, cell with vacuum) to 5.1 min (60 atoms, 70 k-points, cell with vacuum) on 16 vCPUs (AMD EPYC), summing to 21 min.", "r²SCAN single point with band energies, 4 runs (spin-polarised): from 11 s (12 atoms, 135 k-points, bands at 1 k-point) to 7.6 min (60 atoms, 70 k-points, bands at 24 k-points, cell with vacuum) on 16 vCPUs (AMD EPYC), summing to 14 min.", "r²SCAN single point with band energies (12 atoms, 36 k-points, bands at 1 k-point, spin-polarised): 13 s on 4 vCPUs (AMD EPYC).", "HSE06 single point with band energies (12 atoms, 36 k-points, bands at 2 k-points, spin-polarised): 39 s on 16 vCPUs (AMD EPYC).", "HSE06 single point, 3 runs (spin-polarised, cell with vacuum): from 3.0 min (24 atoms, 18 k-points) to 7.5 min (36 atoms, 12 k-points) on 16 vCPUs (AMD EPYC), summing to 15 min.", "Together these used 20 vCPU-hours.", "These runs were for 3 cuts of its faces together."]}}